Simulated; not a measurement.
{"formula": "SrPtP2", "space_group": "Cmcm", "property": "optical response and colour of a metal", "method": {"name": "r²SCAN", "program": "dft", "known_error": "In our tests on 21 metals, its reflectance near 633 nm missed the measured one by 4 percentage points in the median, but by 19 to 28 in copper, TiN and AuAl₂, and in an earlier test by 38 in VN."}, "notes": ["The spectrum is that of independent particles, without local fields or spin–orbit coupling. The free electrons' damping isn't calculated, but taken as 0.1 eV. The transitions between bands are smeared by 0.1 eV, and their lifetimes, which would smooth peaks and dips, are left out.", "A reflectance is a flat surface's at normal incidence, and the colour is that of its mirror reflection in daylight. They and ε are means over polarisations. The film is free-standing and has that mean ε, and the sunlight is AM1.5G. The sphere is far smaller than the wavelength, and a value for a range is a mean over photon energy.", "The lowest plasmon is taken as the first energy at which ε₁ rises through zero with an ε₂ under 2, or under 5 if that zero is sharp. The strongest peak of energy loss can lie far higher. Over 8 eV ε₁ often grazes zero, so the plasmon can be many eV wide, and another zero could have counted. Its energy hasn't been tested against measurement."], "values": {"unscreened_plasma_energy_of_free_electrons_eV": 2.24, "least_unscreened_plasma_energy_over_polarisations_eV": 1.75, "polarisation_of_plasmon_and_onset": "along c", "lowest_plasmon_eV": 15.62, "interband_onset_eV": null, "reflectance_percent": {"450 nm": 36, "550 nm": 37, "633 nm": 38, "650 nm": 39}, "permittivity_at_633_nm": {"ε1": 8.6, "ε2": 11}, "interband_ε2": {"0.5 eV": 9.6, "0.75 eV": 4.7, "1 eV": 4.6, "1.25 eV": 4.7, "1.5 eV": 8.2, "2 eV": 11, "3 eV": 10, "5 eV": 7.8}, "colour_CIELAB": {"L*": 67, "a*": 0, "b*": 0, "C*": 0}, "sunlight_absorbed_by_an_opaque_piece_percent": 63, "daylight_through_a_10_nm_film_percent": 38, "width_of_hyperbolic_range_eV": 0.1, "absorption_of_a_small_sphere_in_water_um2_per_um3": {"400 to 700 nm": 11, "700 to 1350 nm": 3.5}, "mean_interband_ε2_from_800_to_2500_nm": 5.5}, "structure": {"cell": {"a": 3.849, "b": 11.883, "c": 7.279}, "sites": [["Sr", "4c", 0, 0.1683, 0.25], ["Pt", "4c", 0, 0.9027, 0.25], ["P", "8f", 0, 0.4127, 0.0529]], "relaxed_in": "r²SCAN", "starting_structure": "a calculated one from the Alexandria database"}, "ground_state": {"method": "r²SCAN", "program": "dft", "energy_above_hull_meV_per_atom": 46, "magnetic_order": "none"}, "notes_on_the_results": {"notes": ["The free electrons' plasma energy is 2.24 eV (2.4 along a, 1.8 along b and 2.5 along c). The plasmon is given for light polarised along c, where the crystal conducts best. That polarisation's ε₁ first rises through zero at 0.75 eV, but with an ε₂ of 8.6 that is too damped to count as a plasmon. The lowest zero that is sharp, or has little loss, is the plasmon at 15.62 eV.", "Up to 8 eV, the mean ε₂ of the transitions between bands has local peaks of 12 at 1.8 eV and 12 at 3.5 eV. For light polarised along c, the ε₂ of the transitions between bands is already over 1 at 0.3 eV, the lowest energy that is looked at, so no onset is given. A clear window, in which it stays under 1 just above the plasmon, is looked for only where the plasmon lies under 5 eV.", "At 633 nm, depending on the polarisation, it reflects 42% along a, 34% along b and 38% along c, a contrast of 8 points.", "Between 0.5 and 5 eV, a small sphere of it in water absorbs with its most prominent peak at 0.75 eV, where its cross-section for each volume is 7.0 μm² per μm³ and ε is −1.9 + 6.3i for the polarisation that absorbs most. By 5 eV that cross-section has risen further, to 48. The sphere's plasmon needs ε₁ near −3.5 and a small ε₂.", "From 0.54 eV to 0.64 eV the crystal is hyperbolic: ε₁ is negative for one polarisation and positive for another, and in both larger in size than ε₂. The loss matters least at 0.56 eV, where ε is −18 + 14i along a, 3.7 + 2.5i along b and −9.6 + 13i along c. Its lower end is set by the positive ε₁, and just beyond it ε is 2.5 + 2.8i along b. Its upper end is set by the negative ε₁, and just beyond it ε is −8.8 + 9.1i along a."]}, "run_times": {"this_property": ["r²SCAN single point with independent-particle optics (8 atoms, 400 k-points, 108 bands, k·p interpolation between the k-points): 2.0 min on 4 vCPUs (Intel Xeon)."]}}